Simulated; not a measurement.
{"formula": "Na3AsOS3", "space_group": "Cmc2_1", "property": "effective masses", "method": {"name": "r²SCAN without spin–orbit coupling or phonons, as the bare bands' conductivity masses, averaged over each edge's carriers at 300 K", "program": "The DFT code and BoltzTraP2 26.3.1", "known_error": "We have no test on bands as narrow as its holes', whose masses depend strongly on the functional, and whose real carriers often hop as small polarons, while in our tests the electrons' masses of 12 semiconductors were 8% off HSE06's."}, "notes": ["A carrier's mass is the harmonic mean over directions.", "The distance to the next band is the least at one k-point, among the states within 0.1 eV of the edge.", "The remaining notes are on the crystal's structure and ground state.", "The gap in r²SCAN is typically 20 to 30% too narrow, by our tests."], "structure": {"cell": {"a": 9.67, "b": 11.794, "c": 5.96}, "sites": [["Na", "4a", 0, 0.1319, 0], ["Na", "8b", 0.2031, 0.3826, 0.0469], ["As", "4a", 0, 0.2963, 0.4419], ["O", "4a", 0, 0.3062, 0.159], ["S", "4a", 0, 0.1151, 0.525], ["S", "8b", 0.1887, 0.3715, 0.5671]], "relaxed_in": "r²SCAN", "starting_structure": "a calculated one from the Open Quantum Materials Database"}, "values": {"electron_mass_mₑ": 0.56, "electron_masses_by_direction_mₑ": {"along b": 0.4, "along a": 0.45, "along c": 1.6}, "electron_density_of_states_mass_mₑ": 0.61, "effective_density_of_conduction_states_at_300_K_per_cm3": 1.2e+19, "conduction_bottom_at": "Γ", "distance_to_the_next_conduction_band_eV": 0.2, "hole_mass_mₑ": 6.0, "hole_masses_by_direction_mₑ": {"along b": 3.9, "along a": 5.7, "along c": 15}, "hole_density_of_states_mass_mₑ": 5.4, "effective_density_of_valence_states_at_300_K_per_cm3": 3.2e+20, "valence_top_at": "Γ", "distance_to_the_next_valence_band_eV": 0.0}, "ground_state": {"method": "r²SCAN", "program": "dft", "energy_above_hull_meV_per_atom": 11, "magnetic_order": "none"}, "run_times": {"this_property": ["r²SCAN single point with band energies, 6 runs (16 atoms, 32 k-points): from 10 s (bands at 39 k-points) to 49 s (bands at 320 k-points) on 16 vCPUs, summing to 2.4 min.", "BoltzTraP2, band interpolation and Boltzmann transport (16 atoms, 8 bands, 407 irreducible k-points): 14 s on 4 vCPUs (Intel Xeon).", "Together these used 39 vCPU-minutes."]}}